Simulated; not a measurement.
{"formula": "NdPt4Ge12", "space_group": "Im-3", "property": "plasma frequency and Fermi velocity", "method": {"name": "r²SCAN", "program": "Our DFT code and BoltzTraP2 26.3.1", "known_error": "In our tests on 28 metals, its plasma frequencies missed the measured ones by 13% in the median and were mostly too high, most of all in the magnets Fe and FeSn, at 1.7 and 2.6 times the measured."}, "notes": ["BoltzTraP2 interpolated the bands from 647 irreducible k-points. The sums over the Fermi surface are at 300 K, without spin–orbit coupling. The plasma frequency is Drude's, unscreened. All electrons are taken to have one mean free path λ, which isn't calculated. Correlations that make electrons heavier are left out.", "The remaining notes are on the crystal's structure and ground state.", "Nd is calculated as trivalent, with its 4f electrons held in the core, so their moment and levels are left out. Its PAW file is pslibrary's, regenerated with an added f projector that was set by agreement with VASP.", "The ground state's values with spin–orbit coupling are our DFT code's without it, plus the changes that VASP finds in r²SCAN, since our DFT code can't add it with our PAW files that hold 4f electrons in the core."], "structure": {"cell": {"a": 8.647}, "sites": [["Nd", "2a", 0, 0, 0], ["Pt", "8c", 0.25, 0.25, 0.25], ["Ge", "24g", 0, 0.1505, 0.3546]], "relaxed_in": "r²SCAN", "starting_structure": "a calculated one from the Materials Project"}, "values": {"plasma_frequency_eV": 3.64, "rms_fermi_velocity_1e5_m_per_s": 4.14, "resistivity_times_mean_free_path_1e-16_ohm_m2": 17.5}, "ground_state": {"method": "r²SCAN", "program": "our DFT code", "energy_above_hull_meV_per_atom": 31, "magnetic_order_without_4f_moments": "none"}, "notes_on_the_results": {"notes": ["On their own k-mesh, these sums have 0.56 states per eV and atom at the Fermi level."]}, "run_times": {"this_property": ["Our DFT code, r²SCAN single point with band energies, 9 runs (17 atoms, 6×6×6 k-mesh): from 9 s (bands at 23 k-points) to 2.4 min (bands at 320 k-points) on 16 vCPUs, summing to 5.8 min.", "BoltzTraP2, band interpolation and Boltzmann transport, 5 runs (17 atoms): from 4 s (6 bands, 119 irreducible k-points) to 7 s (6 bands, 647 irreducible k-points) on 4 vCPUs (AMD EPYC), summing to 28 s.", "Together these used 94 vCPU-minutes."]}}